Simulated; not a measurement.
{"formula": "Zr2TiPd4As4", "space_group": "Pm", "property": "Seebeck coefficient against doping and temperature", "of": {"carriers": "holes"}, "method": {"name": "Boltzmann equation at a constant relaxation time, on HSE06's bands with spin–orbit coupling, as our own script fitted them to its levels and r²SCAN's", "program": "The DFT code and BoltzTraP2 26.3.1", "known_error": "In our tests on five undoped semimetals at 300 K, it had the wrong sign in two, and missed the measured coefficients by 8 to 79 μV/K, while it gave another, Fe₂VAl, a false gap of about 1 eV. In later tests with the DFT code on ScAs and WSi₂, whose bands overlap by over 1 eV, it had the right signs, and missed their small coefficients by up to 7 μV/K. Our only test on a doped crystal whose bands overlap by over 0.1 eV in r²SCAN was Cu₃SbSe₄, which is really a semiconductor, and there it missed measured coefficients by up to 370 μV/K."}, "notes": ["BoltzTraP2 interpolated the bands from 733 k-points that symmetry leaves distinct, and misses further points near the edges by about 3 meV.", "Each mass is that of one parabolic band with as many holes and the same conductivity or Seebeck coefficient. Those are of the holes alone, and count the undoped crystal's own among them.", "The values without an axis are for grains of all orientations side by side. In so low a symmetry the axes are the conductivity's principal ones, which are found anew at each doping and temperature.", "While one sign of carrier conducts, the coefficient depends on how the relaxation time changes with energy, and not on its length. The second set of values has scattering in proportion to the density of states, which in doped crystals missed measurements by more, nearly always falling short, and sometimes had the wrong sign. Among undoped semimetals it had the measured sign in CoSi, NbP, NbAs, TaAs and ScAs, but on r²SCAN's bands not in Fe₂VAl.", "Doping only moves the Fermi level in the static crystal's bands, which is crude at 10²¹ per cm³. Phonon drag and polarons are left out, and whether the crystal can be so doped or so heated isn't calculated."], "caution": "Some of these results are doubtful; see the notes after them.", "structure": {"cell": {"a": 6.546, "b": 3.901, "c": 7.653, "beta": 90.15}, "sites": [["Zr", "1a", 0, 0, 0], ["Zr", "1b", 0.4309, 0.5, 0.4933], ["Ti", "1a", 0.509, 0, 0.868], ["Pd", "1a", 0.112, 0, 0.6219], ["Pd", "1a", 0.5986, 0, 0.2419], ["Pd", "1b", 0.3259, 0.5, 0.1221], ["Pd", "1b", 0.8171, 0.5, 0.7398], ["As", "1a", 0.1891, 0, 0.3062], ["As", "1a", 0.7114, 0, 0.5607], ["As", "1b", 0.23, 0.5, 0.8089], ["As", "1b", 0.7189, 0.5, 0.057]], "relaxed_in": "r²SCAN", "starting_structure": "a calculated one from the Open Quantum Materials Database"}, "values": {"net_doping_per_cm3": [1e+18, 1e+19, 1e+20, 1e+21], "seebeck_coefficient_microvolt_per_K": {"300 K": [-2, -2, -1, 19], "600 K": [-3, -3, -1, 26], "900 K": [-2, -2, 1, 28]}, "seebeck_coefficient_with_scattering_by_density_of_states_microvolt_per_K": {"300 K": [7, 7, 4, -5], "600 K": [9, 8, 5, -2], "900 K": [11, 11, 9, 3]}, "seebeck_coefficient_by_axis_microvolt_per_K": {"best conducting": {"300 K": [-8, -8, -6, 32], "600 K": [-15, -15, -13, 50], "900 K": [-18, -18, -16, 59]}, "second": {"300 K": [9, 9, 10, 11], "600 K": [17, 17, 21, 12], "900 K": [27, 27, 32, 10]}, "third": {"300 K": [-8, -9, -11, -3], "600 K": [-13, -13, -14, -15], "900 K": [-21, -21, -21, -23]}}, "conductivity_over_relaxation_time_1e18_per_ohm_m_s": {"300 K": [30, 30, 30, 34], "600 K": [31, 31, 31, 35], "900 K": [32, 32, 32, 37]}, "conductivity_over_relaxation_time_by_axis_1e18_per_ohm_m_s": {"best conducting": {"300 K": [40, 39, 39, 48], "600 K": [40, 40, 40, 51], "900 K": [41, 41, 41, 53]}, "second": {"300 K": [31, 31, 32, 40], "600 K": [33, 33, 34, 40], "900 K": [36, 36, 37, 40]}, "third": {"300 K": [20, 19, 19, 15], "600 K": [19, 19, 19, 16], "900 K": [20, 20, 20, 17]}}, "undoped_seebeck_coefficient_microvolt_per_K": {"300 K": -2, "600 K": -3, "900 K": -2}, "undoped_seebeck_coefficient_with_scattering_by_density_of_states_microvolt_per_K": {"300 K": 7, "600 K": 9, "900 K": 11}, "undoped_seebeck_coefficient_by_axis_microvolt_per_K": {"best conducting": {"300 K": -8, "600 K": -15, "900 K": -18}, "second": {"300 K": 9, "600 K": 17, "900 K": 27}, "third": {"300 K": -8, "600 K": -13, "900 K": -21}}, "undoped_conductivity_over_relaxation_time_1e18_per_ohm_m_s": {"300 K": 30, "600 K": 31, "900 K": 32}, "undoped_conductivity_over_relaxation_time_by_axis_1e18_per_ohm_m_s": {"best conducting": {"300 K": 40, "600 K": 40, "900 K": 41}, "second": {"300 K": 31, "600 K": 33, "900 K": 36}, "third": {"300 K": 20, "600 K": 19, "900 K": 20}}, "undoped_carriers_of_each_sign_per_cm3": {"300 K": 3.3e+20, "600 K": 3.8e+20, "900 K": 4.5e+20}, "fermi_level_below_the_valence_band_top_eV": {"300 K": [0.32, 0.32, 0.34, 0.51], "600 K": [0.32, 0.32, 0.34, 0.51], "900 K": [0.33, 0.33, 0.34, 0.5]}, "conductivity_mass_in_electron_masses": {"300 K": [0.55, 0.56, 0.58, 0.87], "600 K": [0.61, 0.61, 0.63, 0.91], "900 K": [0.69, 0.69, 0.71, 0.97]}, "seebeck_mass_in_electron_masses": {"300 K": [0.42, 0.42, 0.42, 0.91], "600 K": [0.49, 0.49, 0.51, 0.77], "900 K": [0.56, 0.56, 0.57, 0.71]}, "highest_power_factor_over_relaxation_time_1e10_W_per_m_K2_s": {"300 K": 1.2, "600 K": 2.4, "900 K": 3.0}, "doping_at_that_power_factor_per_cm3": {"300 K": 1e+21, "600 K": 1e+21, "900 K": 1e+21}, "seebeck_coefficient_at_that_power_factor_microvolt_per_K": {"300 K": 19, "600 K": 26, "900 K": 28}, "overlap_of_these_bands_eV": 0.53}, "ground_state": {"method": "r²SCAN", "program": "dft", "energy_above_hull_meV_per_atom": 6, "magnetic_order": "none"}, "notes_on_the_results": {"notes": ["The bands are r²SCAN's, corrected by a fit to HSE06's own levels at 54 k-points. Near the edges the fit misses a point that is left out of it by about 16 meV, on average.", "The bands have an overlap of 0.53 eV, against an overlap of 0.35 eV in r²SCAN with spin–orbit coupling. A narrow gap or an overlap can change much with the method, and these results with it. HSE06 was made self-consistent on a thin k-mesh, which can widen a narrow gap by about 0.05 eV.", "Within 0.3 eV of their top, the valence bands have maxima at the zone-boundary point k = (0.5, 0, 0) (one valley). Here k is in the reciprocal axes of the conventional cell. Valleys with a barrier of under 15 meV between them count as one.", "If the real crystal has a gap, even HSE06 may leave it too narrow or closed, since the structure was relaxed without one, which can move the bonds that set it.", "The undoped crystal's own electrons and holes change the coefficient by 10 μV/K or more up to 10²⁰ per cm³ at 300 K, up to 10²¹ at 600 K and up to 10²¹ at 900 K, and the second set's often at heavier doping and lower temperature too. Those values, of which some even have their sign reversed, hang on the overlap, and on giving electrons and holes the same relaxation time.", "The undoped values hang on the overlap, and the coefficient above all on the assumption that electrons and holes have the same relaxation time. At 300, 600 and 900 K the two sets disagree even in its sign, so the bands alone don't settle it.", "The highest power factor is sought among the dopings of 10¹⁷ to 10²¹ per cm³ that give the coefficient the carriers' own sign, and leave the Fermi level within 0.5 eV of the overlap. At 300, 600 and 900 K it is still rising at one of those limits. At 300, 600 and 900 K its coefficient is under 100 μV/K in size, so the carriers' own conduction of heat would leave a poor thermoelectric."]}, "run_times": {"this_property": ["r²SCAN+SOC single point with band energies, 14 runs (11 atoms, 256 k-points): from 38 s (bands at 4 k-points) to 3.4 min (bands at 87 k-points) on 16 vCPUs, summing to 24 min.", "Gaussian-process model of a hybrid's correction to the bands, 4 runs: 4 to 7 s each on 4 vCPUs (AMD EPYC), summing to 20 s.", "HSE06+SOC single point with band energies, 6 runs (11 atoms, 30 k-points, light settings): from 2.2 min (bands at 6 k-points) to 6.8 min (bands at 9 k-points) on 16 vCPUs, summing to 28 min.", "BoltzTraP2, band interpolation and Boltzmann transport (11 atoms, 20 bands, 733 irreducible k-points): 34 s on 4 vCPUs (AMD EPYC).", "BoltzTraP2, band interpolation and search for valleys (11 atoms, 20 bands, 733 irreducible k-points): 23 s on 4 vCPUs (AMD EPYC).", "Together these used 14 vCPU-hours."]}}